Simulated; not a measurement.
{"formula": "Ir4Zn2SnGe", "space_group": "P4/mmm", "property": "Bader charges", "method": {"name": "r²SCAN, with Bader's analysis of the density", "program": "our DFT code", "known_error": "In our tests on over 100 crystals, our DFT code's and VASP's mean charges of an element differed by 0.01 e in the median, and by about 0.3 e at most, in perchlorates, where our DFT code's match a calculation with all the electrons."}, "notes": ["A Bader charge is not an oxidation state: in a salt it's usually smaller, and in an alloy it also counts how the atoms share the space.", "Our own script averages the atoms' charges, and gives any maximum of the density on a bond between two like atoms of a non-metal or metalloid to those atoms.", "Electrons between the atoms, as in an electride, count as an atom's unless the density has a maximum there.", "The values leave out spin–orbit coupling."], "values": {"mean_charges_e": {"Ir": -0.77, "Zn": 0.65, "Sn": 1.04, "Ge": 0.73}, "mean_basin_volumes_Å3": {"Ir": 17.9, "Zn": 9.8, "Sn": 13.8, "Ge": 11.0}}, "structure": {"cell": {"a": 4.161, "c": 6.707}, "sites": [["Ir", "4i", 0, 0.5, 0.2324], ["Zn", "1a", 0, 0, 0], ["Zn", "1d", 0.5, 0.5, 0.5], ["Sn", "1b", 0, 0, 0.5], ["Ge", "1c", 0.5, 0.5, 0]], "relaxed_in": "r²SCAN", "starting_structure": "a calculated one from the Open Quantum Materials Database"}, "ground_state": {"method": "r²SCAN", "program": "our DFT code", "energy_above_hull_meV_per_atom": 82, "magnetic_order": "none"}, "run_times": {"this_property": ["Our DFT code, r²SCAN single point with Bader charges (8 atoms, 720 k-points): 29 s on 4 vCPUs (AMD EPYC)."]}}